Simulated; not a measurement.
{"formula": "HfGeSe3", "space_group": "Pnma", "property": "electronic permittivity and Born charges", "method": {"name": "HSE06 perturbation theory, with the ions held, on the structure from r²SCAN+rVV10", "program": "dft", "known_error": "In our tests of HSE06 on 19 crystals without moments, the electronic permittivity was typically 2% from the measured one, and at worst 35% too low."}, "notes": ["The structure's stability wasn't tested in HSE06.", "The values leave out spin–orbit coupling."], "caution": "Some of these results are doubtful; see the notes after them.", "values": {"electronic_permittivity": null, "refractive_index": null, "principal_refractive_indices": null, "birefringence": null, "reflectance_below_the_gap": null, "electronic_polarisability_Å3_per_formula_unit": null, "electronic_permittivity_tensor": null, "born_charges_e": null}, "structure": {"cell": {"a": 9.714, "b": 3.744, "c": 14.292}, "sites": [["Hf", "4c", 0.1556, 0.25, 0.0486], ["Ge", "4c", 0.0695, 0.25, 0.6546], ["Se", "4c", 0.0158, 0.25, 0.8875], ["Se", "4c", 0.1714, 0.25, 0.4872], ["Se", "4c", 0.2746, 0.25, 0.2151]], "relaxed_in": "r²SCAN+rVV10", "starting_structure": "a calculated one from the Alexandria database"}, "ground_state": {"method": "r²SCAN+rVV10", "program": "dft", "energy_above_hull_meV_per_atom": 14, "magnetic_order": "none"}, "notes_on_the_results": {"notes": ["Those differ slightly, which adds to the error of any difference between the runs, and can by itself fail a check.", "The numbers that follow are only as calculated, and are too unsure to count as results. The response to a field didn't converge with the k-points of our usual mesh, and no finer one was run.", "Electronic permittivity ε∞, with the ions held: 7.46 along a, 9.25 along b and 6.45 along c, with a mean of 7.72. Well below the gap and above the vibrations, the mean gives a refractive index of 2.779, and the birefringence is 0.502.", "Born charges in e, as means over directions: Hf +4.54 (principal values +1.78, +5.24 and +6.61), Ge +1.96 (principal values +1.27, +2.01 and +2.59), Se1 −2.51 (principal values −3.29, −2.72 and −1.53), Se2 −2.22 (principal values −3.38, −2.00 and −1.28), Se3 −1.77 (principal values −2.53, −1.83 and −0.95).", "Where the gap without exact exchange is narrow or closed, as it is here, HSE06's electronic permittivity can be far off.", "The remaining notes are on the crystal's structure and ground state.", "At its size, the gap in r²SCAN+rVV10 is typically 20 to 40% too narrow, by our tests, and can be under half the real one."]}, "run_times": {"this_property": ["HSE06 single point (20 atoms, 20 k-points): 25 s on 16 vCPUs (AMD EPYC).", "HSE06 DFPT permittivity and Born charges with their ground state (20 atoms, 20 k-points): 28 min on 32 vCPUs (AMD EPYC).", "r²SCAN DFPT permittivity and Born charges with their ground state (20 atoms, 20 k-points): 2.6 min on 16 vCPUs (AMD EPYC).", "r²SCAN DFPT permittivity and Born charges with their ground state (20 atoms, 60 k-points, 360-point k-mesh for the density and further k-points of its own for the field's response): 17 s on one H100 GPU.", "Together these used 16 vCPU-hours and 17 s of an H100."]}}